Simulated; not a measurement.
{"formula": "C26H30Cl2F2N4O2Pd", "space_group": "P-1", "property": "spin–orbit splittings at the band edges", "method": {"name": "r²SCAN with spin–orbit coupling", "program": "dft", "known_error": "In our tests on 11 semiconductors with no atom heavier than tellurium, r²SCAN's split-off energies were typically 5% under the measured ones (in Carrier and Wei, arXiv:cond-mat/0403409), while its gaps are usually too narrow, and its spin splittings have had only one test against measurement (Sakano et al., arXiv:1205.3005)."}, "notes": ["The bands, and so the gap, were made self-consistent with spin–orbit coupling, with no atom moved.", "The crystal has an inversion, which with time reversal keeps every level twofold, so no band's spins are split.", "Coordinates of k are in the reciprocal axes of the conventional cell.", "The remaining notes are on the crystal's structure and ground state.", "In a crystal of molecules, the gap in r²SCAN+rVV10 was typically 35 to 45% narrower than by G₀W₀ in our tests."], "structure": {"cell": {"a": 7.058, "b": 9.301, "c": 10.74, "alpha": 107.43, "beta": 103.42, "gamma": 102.59}, "sites": [["N", "2i", 0.2221, 0.201, 0.1375], ["N", "2i", 0.2627, 0.1148, 0.32], ["H", "2i", 0.0469, 0.3929, 0.6442], ["H", "2i", 0.0354, 0.4002, 0.0569], ["H", "2i", 0.1119, 0.8174, 0.2825], ["H", "2i", 0.2005, 0.5049, 0.2288], ["H", "2i", 0.1661, 0.2271, 0.8825], ["H", "2i", 0.2374, 0.9135, 0.7792], ["H", "2i", 0.1574, 0.0114, 0.2521], ["H", "2i", 0.2621, 0.5553, 0.0938], ["H", "2i", 0.3894, 0.1323, 0.7055], ["H", "2i", 0.3645, 0.6484, 0.8263], ["H", "2i", 0.4034, 0.375, 0.9329], ["H", "2i", 0.377, 0.6383, 0.5975], ["H", "2i", 0.399, 0.1874, 0.9424], ["H", "2i", 0.4098, 0.4623, 0.7643], ["H", "2i", 0.4428, 0.4648, 0.3965], ["Pd", "1a", 0, 0, 0], ["C", "2i", 0.0459, 0.7234, 0.4306], ["C", "2i", 0.0821, 0.7544, 0.5698], ["C", "2i", 0.1336, 0.8441, 0.3914], ["C", "2i", 0.1947, 0.4565, 0.1214], ["C", "2i", 0.2082, 0.8978, 0.6714], ["C", "2i", 0.252, 0.9935, 0.4902], ["C", "2i", 0.292, 0.0174, 0.6299], ["C", "2i", 0.3188, 0.2234, 0.263], ["C", "2i", 0.3158, 0.3384, 0.1021], ["C", "2i", 0.3212, 0.2776, 0.9558], ["C", "2i", 0.3359, 0.1331, 0.457], ["C", "2i", 0.47, 0.5893, 0.7893], ["C", "2i", 0.4929, 0.374, 0.3339], ["O", "2i", 0.4546, 0.2576, 0.5448], ["Cl", "2i", 0.2411, 0.869, 0.0263], ["F", "2i", -0.0076, 0.6392, 0.6086]], "relaxed_in": "r²SCAN+rVV10", "starting_structure": "a measured one from the Crystallography Open Database"}, "values": {"r²SCAN_gap_without_the_coupling_eV": 2.74, "r²SCAN_gap_with_the_coupling_eV": 2.69, "valence_top_at": "zone-boundary point k = (−0.5, 0.5, 0.5)", "conduction_bottom_at": "Γ", "valence_spin_splitting_meV": 0, "valence_spin_splitting_coefficient_α_eV_Å": 0, "conduction_spin_splitting_meV": 0, "conduction_spin_splitting_coefficient_α_eV_Å": 0}, "ground_state": {"method": "r²SCAN+rVV10", "program": "dft", "energy_above_hull_meV_per_atom": 197, "magnetic_order": "none"}, "notes_on_the_results": {"notes": ["Without the coupling, neither edge is a threefold level that lies clear of the other bands, so no split-off energy is given.", "The remaining notes are on the crystal's structure and ground state.", "Its volume ends 5% smaller than in the measured structure from which it began. The calculation leaves out thermal and zero-point expansion."]}, "run_times": {"this_property": ["r²SCAN single point, 2 runs (67 atoms): 8 s (20 k-points) and 44 s (80 k-points) on 16 vCPUs.", "r²SCAN single point with band energies, 2 runs (67 atoms, 20 k-points): 16 s (bands at 53 k-points) and 27 s (bands at 76 k-points) on 16 vCPUs (AMD EPYC).", "r²SCAN+SOC single point with band energies (67 atoms, 20 k-points, with a search for the band edges over many further k-points): 32 s on 16 vCPUs (AMD EPYC).", "Together these used 34 vCPU-minutes."]}}